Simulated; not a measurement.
{"formula": "CsKTlSb", "space_group": "Amm2", "property": "refractive index and optical absorption", "method": {"name": "r²SCAN+rVV10 by independent particles, moved to HSE06's gap, without excitons, local fields, phonons or spin–orbit coupling", "program": "dft", "known_error": "In our tests on 54 crystals with direct gaps over 1.2 eV, it missed the refractive index measured below the gap by 3% on average, while Abbe numbers were about a quarter too high, and absorption near the edge was often only half the measured."}, "notes": ["If p, d or f levels of Tl and Sb form a band edge, spin–orbit coupling mixes them, which can brighten a weak or forbidden transition, though not one that parity forbids, and can shrink the spread between polarisations.", "The onsets share the error of HSE06's gap. In our tests on 56 compounds of Tl, Pb or Bi, HSE06 without spin–orbit coupling missed the measured gap by 0.5 eV on average, and was usually too wide.", "Coordinates of k are in the reciprocal axes of the conventional cell.", "The remaining notes are on the crystal's structure and ground state.", "With spin–orbit coupling a gap in r²SCAN+rVV10 is usually too narrow, so it needn't be nearer the real one than the gap without."], "caution": "Some of these results are doubtful; see the notes after them.", "structure": {"cell": {"a": 4.621, "b": 5.501, "c": 13.815}, "sites": [["Cs", "2a", 0, 0, 0], ["K", "2b", 0.5, 0, 0.2903], ["Tl", "2b", 0.5, 0, 0.5866], ["Sb", "2a", 0, 0, 0.7215]], "relaxed_in": "r²SCAN+rVV10", "starting_structure": "a calculated one from the Alexandria database"}, "values": {"refractive_index_at_long_wavelengths": 3.12, "electronic_permittivity": 9.74, "refractive_index_at_589_nm": 3.12, "refractive_index_at_589_nm_by_polarisation": {"along a": 3.58, "along b": 2.5, "along c": 3.27}, "birefringence_at_long_wavelengths": 1.24, "birefringence_at_589_nm": 1.085, "abbe_number": null, "onset_of_direct_absorption_at_1_per_μm_eV": 0.69, "onset_above_band_gap_eV": 0.04, "onset_of_direct_absorption_at_10_per_μm_eV": 1.39, "direct_absorption_at_589_nm_per_μm": 21, "efficiency_of_an_ideal_solar_cell_0.5_μm_thick_by_direct_absorption_percent": 20.9}, "ground_state": {"method": "r²SCAN+rVV10", "program": "dft", "energy_above_hull_meV_per_atom": 53, "magnetic_order": "none"}, "notes_on_the_results": {"notes": ["Every transition is moved up by 0.24 eV, which makes the least direct gap 0.69 eV, as in HSE06. The band gap in HSE06 is 0.65 eV, and without phonons nothing is absorbed between the two.", "The transition across r²SCAN+rVV10's least direct gap, at a point near k = (0, 0.53, 0), is weak: its Kane energy 2|p|²/m is 0.57 eV, as a mean over polarisations (0.00 along a, 0.19 along b and 1.5 along c). The first transition at that point whose mean Kane energy is 1 eV or more lies 2.03 eV higher.", "Some polarisation reaches 1 per μm at 0.69 eV, and at 0.96 eV all of them do, a spread of 0.28 eV. By axis, it is first reached at 0.96 eV along a, 0.70 eV along b and 0.69 eV along c.", "Up to 8 eV, the mean ε₂, smoothed by 0.1 eV, has peaks of 9.2 at 1.5 eV, 10 at 2.6 eV, 8.1 at 3.9 eV and 3.9 at 7.1 eV.", "Light of 589 nm lies above the direct gap, so the index there is the real part of a complex one, which we haven't tested and which can change fast with the wavelength. The mean index rises by 0.2811 from 656 to 486 nm, for an Abbe number of 7.6, which doesn't count, since the crystal absorbs at or near those wavelengths.", "Sunlight (AM1.5G) offers 61.1 mA/cm² above the band gap of 0.65 eV, of which a film 500 nm thick on a mirror, with no reflection at its front, absorbs 60.3. With only the radiative loss of a perfect absorber with that gap, a film's efficiency would be 20.9%.", "Spin–orbit coupling, which is left out, narrows the least direct gap by 0.15 eV, and may move the onsets by as much.", "The remaining notes are on the crystal's structure and ground state.", "In r²SCAN+rVV10, a gap as narrow as this crystal's is often half the real one, or less."]}, "run_times": {"this_property": ["HSE06 single point with band energies (4 atoms, 90 k-points, bands at 6 k-points): 8 s on 16 vCPUs (AMD EPYC).", "r²SCAN+rVV10 single point with independent-particle optics (4 atoms, 200 k-points, 100-point k-mesh for the optics, 53 bands, k·p interpolation between the k-points): 34 s on 4 vCPUs (Intel Xeon).", "r²SCAN+rVV10 single point with independent-particle optics (4 atoms, 200 k-points, 1 k-point for the optics, 7 empty bands): 25 s on 4 vCPUs (Intel Xeon).", "Together these used 6.1 vCPU-minutes."]}}